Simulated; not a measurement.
{"what": "The least recoil energy that knocks H off a surface, as in sputtering and in the ion step of plasma atomic layer etching", "surface": "bare Ge(100), with buckled dimers (p(2×2)), then modified (added HCl: 4 in the cell, or 3.1 per nm²)", "kick": "It's given to the H atom, along the outward normal.", "series": "Other records change the material, its ending, the modifier, its coverage, the kicked atoms or the angle.", "method": "Born–Oppenheimer molecular dynamics in plane-wave PAW DFT, with r²SCAN in VASP, a cutoff of 400 eV and no dipole correction. It has a shifted 2×2 mesh, Gaussian smearing of 0.08 eV, whose free energy it follows, and the PAW files Cl, Ge and H.", "search": "The kicked atoms are given one common velocity, and the rest start still, at 0 K. Velocity Verlet moves them on VASP's forces, with no thermostat and a time step that keeps each move under about 0.1 Å. As bonds stretch, the electrons are solved again from spin-polarised starts, and a lower state is taken. A trial near the threshold then goes back to about where that state became the lower. The energy that it still gains is added to the outward motion of the kicked atoms and their ligands. A trial ends once the leading atom has turned back, or has come clear, with whatever it carries, by 2.5 Å more than the covalent radii's sum and at least 4 Å, or by 0.8 Å less once it's over the whole slab and pulled by under 0.2 eV/Å. One that does neither in 1.6 ps or 700 steps, or that nears the slab's next image, counts as not leaving. One that is clear counts as leaving if it has energy to spare. That is its kinetic energy along the normal, less the binding that remains and the numerical drift of the total energy, of which a hot molecule, or one with atoms that weren't kicked, is charged only its rise's share. The binding comes from the slab and the fragment calculated apart, each neutral and as it stands. Kicks are tried until one that takes it off and one that doesn't lie within 6%. That assumes that a stronger kick never does less, which can fail where the atom runs into others or can take them with it. Where that seemed likely, a weaker kick was tried too.", "limits": "This is one site and one direction, and counts only the first flight. What leaves is taken to be neutral, and the electrons stay in their lowest state that was found. Their total spin is free to change, which a real flight may be too quick for, and would then cost more. There are no vibrations, which would spread the threshold, and no spin–orbit coupling, which would lower it for a heavy open-shell atom. It isn't the ion energy at which sputtering begins, since an ion passes on only part of its energy, and that has to be turned outwards.", "check_against_measurements": "Three thresholds in r²SCAN were checked against electron-beam damage. A threshold's largest part is the energy to free an atom, which was checked by 24 elements' cohesive energies, without zero-point or spin–orbit terms. In r²SCAN those are a mean of 0.36 eV (6%) off, and the differences between elements 0.51 eV (25%), of which 94% have the right sign. The three thresholds meet the marks that were set beforehand, but those differences miss theirs, of 20%, so a comparison between elemental solids is rough. Its bonds to other elements weren't checked.", "slab": "Cl₄Ge₅₆H₂₀, over 128 Å². The slab was cut from the bulk crystal, with 7 atomic layers and an H-capped back. The lowest 2 layers and their H are held. Of the surface before its modification: The p(2×2) buckling stands in for the real face's closely related c(4×2). The modified layer is the lowest, in r²SCAN+rVV10 in our DFT code, of those that learned potentials proposed after 10,538 trial structures. A plasma leaves a layer that is less ordered, and often thicker. Its lattice is r²SCAN+rVV10's, from our DFT code. Its free atoms were relaxed in r²SCAN in VASP, to a largest force of 0.04 eV/Å.", "threshold_in_r²SCAN": {"eV": 3.24, "between_eV": [3.147, 3.32], "found": "where the spare energy vanishes, by interpolation", "the_H_leaves_just_above_it_as": "H", "ratio_to_the_frozen_removal_energy": 1.02}, "the_kicked_atoms": {"about": "In r²SCAN, before the kick. Bonds are judged by distance, up to 1.25 times the covalent radii's sum, but none is counted between a compound's cations, and only one for an H on a non-metal. Bader's charges scatter by about 0.1 e between like atoms, and divide a bond between the host's own atoms unreliably.", "kicked_mass_Da": 1.0, "depth_of_the_H_under_the_highest_atom_Å": 0.52, "bonds_to_the_rest_Å": {"H–Ge": [1.54]}, "Bader_charges_e": {"the_kicked_H": -0.23, "mean_of_the_atoms_that_hold_it": {"Ge": 0.31}}, "the_slab's_gap_on_these_k_points_eV": 1.42}, "frozen_removal_energy": {"about": "The energy to take the kicked atoms far away with every atom frozen, theirs and the slab's, as single points on the r²SCAN structure. The slab and the free atoms are each neutral, and each the lowest that a few starting spins led to. The other methods start from r²SCAN's electronic states, and only rVV10 has long-range dispersion. Nothing relaxes, so it's more than a desorption energy.", "eV": {"r²SCAN": 3.17, "r²SCAN+rVV10": 3.18, "PBEsol": 3.15, "RPBE": 2.94, "HSE06": 3.14}, "the_methods": "agree that it costs energy", "spread_eV": 0.24, "spread_%_of_r²SCAN's": 7.5, "moments_in_r²SCAN_μB": {"free H": 1, "the slab that is left": 1.0}}, "trials_in_r²SCAN": [{"kick_eV": 3.147, "outcome": "H comes clear, but would fall back", "after_fs": 31, "steps_calculated": 30, "highest_rise_Å": 2.13, "kinetic_energy_along_the_normal_eV": 0.0, "binding_that_remains_eV": 0.1, "spare_eV": -0.09, "gained_by_changes_of_spin_state_eV": 0.01, "drift_of_the_total_energy_%_of_the_kick": -0.1}, {"kick_eV": 3.32, "outcome": "H leaves", "after_fs": 19, "steps_calculated": 27, "highest_rise_Å": 2.2, "kinetic_energy_along_the_normal_eV": 0.17, "binding_that_remains_eV": 0.09, "spare_eV": 0.08, "gained_by_changes_of_spin_state_eV": 0.01, "drift_of_the_total_energy_%_of_the_kick": -0.1}, {"kick_eV": 4.731, "outcome": "H leaves", "after_fs": 10, "steps_calculated": 25, "highest_rise_Å": 2.13, "kinetic_energy_along_the_normal_eV": 1.62, "binding_that_remains_eV": 0.09, "spare_eV": 1.53, "gained_by_changes_of_spin_state_eV": 0.01, "drift_of_the_total_energy_%_of_the_kick": 0.0}], "the_slowest_flight_that_left": {"about": "In r²SCAN, after the kick of 3.32 eV. The rise, the kinetic energy and the pull are along the normal, for the centre of mass of the kicked atoms with any ligands that hung on them, less any that have broken away. Their moment is that within the PAW spheres, which hold only part of it.", "columns": ["fs", "rise_Å", "kinetic_energy_eV", "the_cell's_potential_energy_eV", "pull_back_eV_per_Å", "moment_μB"], "rows": [[2.27, 0.53, 2.26, 1.06, 2.78, 0.0], [5.33, 1.05, 0.97, 2.32, 1.69, 0.23], [9.97, 1.56, 0.41, 2.84, 0.67, 0.34], [16.59, 2.04, 0.2, 3.04, 0.25, 0.37]], "hardest_pull_eV_per_Å": 2.78, "at_a_rise_of_Å": 0.53, "as_H_comes_clear": {"angle_from_the_normal_deg": 28, "kinetic_energy_of_its_sideways_motion_eV": 0.05, "kinetic_energy_of_the_slab_eV": 0.03, "largest_move_of_an_atom_of_the_slab_Å": 0.03}}, "least_energy_of_a_particle_that_could_give_the_kick": {"about": "By the kinematics of one elastic head-on collision, from the r²SCAN threshold. They hold only for one direct hit from behind the atom, as by an electron that has crossed a thin foil, and aren't thresholds for a plasma's ions.", "an_ion_eV": {"He": 5.04, "Ne": 17.9, "Ar": 33.7, "Kr": 68.9, "Xe": 107.0}, "an_electron_keV": 1.49}, "tests_of_the_method": {"The frozen removal energy in r²SCAN on a Γ-centred 3×3 mesh": {"eV": 3.17, "difference_eV": 0.0, "difference_%": 0.0}}, "structure": {"about": "In Å, with atoms counted from 0.", "cell": [[11.313, 0.0, 0.0], [0.0, 11.313, 0.0], [0.0, 0.0, 25.2]], "symbols": ["Ge", "Ge", "Ge", "Ge", "Ge", "Ge", "Ge", "Ge", "Ge", "Ge", "Ge", "Ge", "Ge", "Ge", "Ge", "Ge", "H", "H", "H", "H", "H", "H", "H", "H", "H", "H", "H", "H", "H", "H", "H", "H", "Ge", "Ge", "Ge", "Ge", "Ge", "Ge", "Ge", "Ge", "Ge", "Ge", "Ge", "Ge", "Ge", "Ge", "Ge", "Ge", "Ge", "Ge", "Ge", "Ge", "H", "Cl", "H", "Cl", "Ge", "Ge", "Ge", "Ge", "Ge", "Ge", "Ge", "Ge", "Ge", "Ge", "Ge", "Ge", "Ge", "Ge", "Ge", "Ge", "Ge", "Ge", "Ge", "Ge", "H", "Cl", "H", "Cl"], "positions": [[8.485, 5.657, 2.938], [0.0, 8.485, 2.938], [8.485, 0.0, 2.938], [0.0, 2.828, 2.938], [2.828, 5.657, 2.938], [5.657, 8.485, 2.938], [2.828, 0.0, 2.938], [5.657, 2.828, 2.938], [9.899, 4.243, 4.352], [1.414, 7.071, 4.352], [9.899, 9.899, 4.352], [1.414, 1.414, 4.352], [4.243, 4.243, 4.352], [7.071, 7.071, 4.352], [4.243, 9.899, 4.352], [7.071, 1.414, 4.352], [7.63, 4.815, 2.007], [9.34, 6.498, 2.007], [0.842, 9.34, 2.007], [10.472, 7.63, 2.007], [7.648, 10.459, 2.0], [9.322, 0.855, 2.0], [10.459, 1.992, 2.0], [0.855, 3.665, 2.0], [1.992, 4.802, 2.0], [3.665, 6.511, 2.0], [4.802, 7.648, 2.0], [6.511, 9.322, 2.0], [1.974, 10.472, 2.007], [3.683, 0.842, 2.007], [4.815, 1.974, 2.007], [6.498, 3.683, 2.007], [0.02, 5.637, 5.762], [2.85, 8.464, 5.76], [11.293, 0.022, 5.762], [2.805, 2.851, 5.761], [1.414, 4.242, 7.256], [4.242, 7.072, 7.256], [1.416, 9.899, 7.092], [4.241, 1.416, 7.092], [2.829, 5.657, 8.719], [5.656, 8.486, 8.72], [2.829, 0.001, 8.464], [5.657, 2.829, 8.464], [4.332, 4.181, 10.024], [7.133, 6.983, 10.024], [4.18, 9.989, 10.024], [6.983, 1.476, 10.024], [6.169, 5.145, 11.32], [9.029, 7.942, 11.254], [5.145, 0.512, 11.32], [7.942, 3.372, 11.254], [5.807, 5.508, 12.771], [8.509, 2.803, 13.286], [5.508, 0.151, 12.772], [8.461, 8.514, 13.285], [-5.637, -0.02, 5.762], [-2.807, 2.807, 5.76], [5.636, -5.635, 5.762], [-2.851, -2.806, 5.761], [-4.243, -1.414, 7.256], [-1.415, 1.416, 7.256], [-4.241, 4.242, 7.092], [-1.415, -4.241, 7.092], [-2.828, 0.0, 8.719], [0.0, 2.829, 8.72], [-2.828, -5.656, 8.464], [0.001, -2.828, 8.464], [-1.325, -1.476, 10.024], [1.477, 1.326, 10.024], [-1.476, 4.332, 10.025], [1.326, -4.18, 10.024], [0.512, -0.511, 11.32], [3.373, 2.285, 11.254], [-0.511, -5.145, 11.321], [2.285, -2.285, 11.254], [0.15, -0.149, 12.771], [2.855, -2.852, 13.286], [-0.149, -5.505, 12.772], [2.805, 2.856, 13.286]], "held_atoms": [0, 1, 2, 3, 4, 5, 6, 7, 8, 9, 10, 11, 12, 13, 14, 15, 16, 17, 18, 19, 20, 21, 22, 23, 24, 25, 26, 27, 28, 29, 30, 31], "kicked_atoms": [52], "direction_of_the_kick": [0, 0, 1], "moves_of_over_0.2_Å_by_the_end_of_the_trial_at_3.32_eV": {"H 52": [0.34, -0.34, 2.2]}}, "run_times": ["r²SCAN relaxation in VASP (80 atoms): 398 s on 32 vCPUs (AMD EPYC).", "single point in VASP (r²SCAN), 7 runs (79 to 80 atoms): 61 to 424 s each on 32 vCPUs (AMD EPYC, Intel Xeon).", "single points of a free atom or molecule in VASP, in several spin states (r²SCAN) (1 atoms): 19 s on 16 vCPUs (Intel Xeon).", "a leg of a r²SCAN trajectory in VASP, 3 runs (80 atoms): 1,936 to 2,108 s each on 32 vCPUs (AMD EPYC, Intel Xeon).", "single points in VASP (r²SCAN, r²SCAN+rVV10, PBEsol, RPBE), 2 runs (79 to 80 atoms): 171 to 331 s each on 32 vCPUs (AMD EPYC, Intel Xeon).", "single points of a free atom or molecule in VASP, in several spin states (r²SCAN, r²SCAN+rVV10, PBEsol, RPBE) (1 atoms): 44 s on 16 vCPUs (Intel Xeon).", "r²SCAN single point in VASP, with Bader's charges by critic2 (80 atoms): 96 s on 32 vCPUs (Intel Xeon).", "single points in VASP (r²SCAN, HSE06), 2 runs (79 to 80 atoms): 774 to 2,040 s each on 32 vCPUs (AMD EPYC, Intel Xeon).", "single points of a free atom or molecule in VASP, in several spin states (r²SCAN, HSE06) (1 atoms): 64 s on 16 vCPUs (AMD EPYC)."]}